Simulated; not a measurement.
{"fragment": "BHN(CH3)2", "formula": "BC2H7N", "face": "Mo(321)", "about": "Part of a network of reactions for the thermal atomic layer deposition of Mo on itself. The slab was cut from the crystal at rev-vdW-DF2's lattice (a = 3.149 Å), and is 8.2 Å thick, with its lowest 45% of atoms held. It has narrow (110) terraces, between close-packed steps. In rev-vdW-DF2's tests of this slab with Cl, CO and an adatom, a finer k-mesh than the energies' moved an energy of adsorption by up to 0.02 eV (0.9%), a wider cell (where the site was the same) by 0.010 eV (0.5%), and more held layers by 0.007 eV (0.4%), where the percentages are of those energies' mean size.", "method": "Plane-wave PAW DFT. rev-vdW-DF2 made the structures and vibrations, from starts that learned potentials proposed, and r²SCAN+rVV10, optB88-vdW and RPBE are single points on those structures. optB88-vdW is close kin to rev-vdW-DF2, so their agreement shows little, and RPBE has no dispersion, so it binds large fragments too weakly. A star marks what is adsorbed. Each fragment is alone in its cell on a clean face, where a film that grows is crowded and rough. Energies are electronic, with no zero-point energy unless they say so. The slab is Mo66, with its lowest 30 atoms held, in a cell of 1.11 nm² by 25 Å, with a dipole correction. Its k-mesh is 2×2 shifted for structures and 3×3 for energies, which are extrapolated from a Gaussian smearing of 0.2 eV. Each energy had a search for lower electronic states. rev-vdW-DF2's also tested for a magnet, and the other methods have spin only where it found one. Free molecules and solids were relaxed in rev-vdW-DF2 too, in cells and meshes of their own, and each method has one cutoff for them and the slab. Atoms count as bonded within 1.22 times the sum of their covalent radii plus 0.1 Å, and hollows of different stacking aren't told apart. Wavenumbers are with the slab held still, so by the reduced mass the stretch of a bond to one of its atoms is too low, by up to about half where that atom is much the lighter.", "search": "The learned potential PET-MAD relaxed 112 starts, which were made by docking it at random sites. It then tried 64 changes to the lowest. Another learned potential relaxed 144 more starts. DFT relaxed 3 of the proposed structures.", "known_errors": ["Against 9 binding energies of H, O and small molecules on Ru, Rh and Ir, derived from measurements, the mean absolute error was 0.33 eV (29% of the mean size) in rev-vdW-DF2, 0.49 (43%) in r²SCAN+rVV10, 0.33 (29%) in optB88-vdW and 0.29 (25%) in RPBE. In rev-vdW-DF2, all of them were too strong. RPBE's error is mostly that of NH₃ and two alkanes, which it binds too weakly or not at all. In rev-vdW-DF2, 7 differences between them of over 0.2 eV (0.61 on average) were 25% off, and 100% had the right sign. So rev-vdW-DF2 missed our pass mark (0.2 eV and 25%, with differences under 50% off and 85% right in sign). Trends between faces are barely tested. No measured case had a halogen, a precursor or a large ligand, or was on Mo or a compound.", "A random 75 early fragments were searched again, about three times as hard and from another seed. In rev-vdW-DF2 that found a state over 0.1 eV lower (3% of a mean formation energy) in 6 of them, by at most 0.8 eV. The larger ones among them had had about 50 to 65 starts on PET-MAD, where later ones have 112."], "first_starts_that_became_something_else_on_PET-MAD": {"BN(CH3)2* + H*": 1}, "formation_energy_eV": {"reaction": "BH3(g) + NH3(g) + 2 CH4(g) → BHN(CH3)2* + 3.5 H2(g)", "rev-vdW-DF2": -1.82, "r²SCAN+rVV10": -1.83, "optB88-vdW": -1.66, "RPBE": -0.25, "range": "1.58 eV, 114% of their mean size (0.17 eV without RPBE)", "signs": "agree"}, "in_rev-vdW-DF2": {"bonded": "B to 4 Mo; H to 1 Mo; N to 1 Mo", "bonds_to_the_slab_Å": {"B1–Mo(s)": [2.26, 2.36, 2.47, 2.5], "H2–Mo(s)": [1.83], "N3–Mo(s)": [2.25]}, "own_bonds_Å": {"B1–H2": 1.34, "B1–N3": 1.53, "N3–C4": 1.47, "N3–C8": 1.48}, "bader_charge_e": -0.72, "bader_charges_e": {"B1": 0.49, "N3": -1.36, "C4": 0.29, "C8": 0.28}, "work_function_eV": {"clean": 4.45, "with_it": 3.82}, "d_band_centre_of_the_bonded_atoms_when_clean_eV": -0.2, "largest_move_of_a_slab_atom_Å": 0.16, "wavenumbers_cm-1": "73 129 136 202 219 241 301 341 367 453 462 511 800 940 1004 1070 1101 1129 1210 1357 1386 1410 1430 1435 1462 1497 1637 2768 2898 2900 2975 2979 3010", "poses_and_their_eV_above_it_on_the_structures_mesh": [["B to 4 Mo; H to 1 Mo; N to 1 Mo", 0.0], ["B to 4 Mo; H to 1 Mo; N to 1 Mo", 0.13]], "structure_Å": "B1 0.00 0.00 0.47; H2 1.11 0.54 1.00; N3 -0.64 -0.66 1.69; C4 -1.66 0.13 2.39; H5 -2.31 -0.51 3.01; H6 -1.18 0.89 3.04; H7 -2.27 0.73 1.67; C8 0.31 -1.22 2.68; H9 1.10 -1.77 2.16; H10 -0.22 -1.90 3.36; H11 0.77 -0.40 3.27; Mo(s) -1.26 0.46 -1.47; Mo(s) 0.76 -1.43 -1.44; Mo(s) 1.68 0.98 -0.68; Mo(s) -1.18 -2.14 0.08"}, "run_times": ["a search for a fragment's poses with the learned potential PET-MAD (77 atoms): 318 s on 16 vCPUs (Intel Xeon).", "relaxations with a learned potential, and not DFT (77 atoms): 23 s on one shared H100.", "rev-vdW-DF2 relaxation of a slab, 4 runs (66 to 77 atoms): 29 to 131 s each on 16 vCPUs (AMD EPYC).", "rev-vdW-DF2 single point on a slab, with a search for lower electronic states, 3 runs (66 to 77 atoms): 16 to 762 s each on 16 vCPUs (AMD EPYC, Intel Xeon).", "r²SCAN+rVV10 single point on a slab, with a search for lower electronic states, 2 runs (66 to 77 atoms): 117 to 164 s each on 16 vCPUs (AMD EPYC).", "optB88-vdW single point on a slab, with a search for lower electronic states, 2 runs (66 to 77 atoms): 36 to 63 s each on 16 vCPUs (AMD EPYC).", "RPBE single point on a slab, with a search for lower electronic states, 2 runs (66 to 77 atoms): 34 to 38 s each on 16 vCPUs (AMD EPYC).", "rev-vdW-DF2 force constants of an adsorbate by finite differences in the DFT code, 2 runs (77 atoms): 478 to 1,681 s each on 16 vCPUs (AMD EPYC, Intel Xeon)."]}